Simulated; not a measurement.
{"material": "ErGa₃ on Si(111)", "family": "metallic compounds on silicon and germanium", "design": {"semiconductor": "Si", "face": "(111)", "contact": "ErGa3"}, "name": "ErGa₃ on Si(111)", "semiconductor": "Si", "semiconductor_face": "(111)", "contact": "ErGa3", "contact_structure": "relaxed from COD 1525486", "contact_space_group": "Pm-3m", "spin": "none, so any magnetic order is left out", "terminating_element": null, "segregated_element": null, "method": "Periodic cells of alternating semiconductor and contact, each with two interfaces and its own orientation of the contact, which takes the strain. The learned potential PET-MAD chose each cell's endings and arrangement. Our DFT code then relaxed all but the semiconductor's middle in r²SCAN (PAW, 480 eV). A barrier joins r²SCAN's Fermi level to the bulk's HSE06 band edges through the electrostatic potential in that middle, with spin–orbit coupling in the valence edge. It and the interface energy are means of the cell's two interfaces. The interface energy is against the bulk semiconductor and the strained contact, whose strain energy is the learned potential's, at the chemical potentials given, which are in the middle of any range that is left free, and against the pure element for any added atoms. That with no reservoir has each cell at the potentials that favour it least, of those that the two crystals allow. A relaxation has settled once its forces are under 0.12 eV/Å and the next step promises under 0.03 eV, or once they are under 0.35 eV/Å and two steps have gained under 0.03 eV.", "check_against_measurements": {"summary": "This method failed its comparison with measurements on such contacts. Against published barriers of 12 compound contacts on Si and Ge, half of them sputtered nitrides and most with one reading, it was 0.30 eV off (root mean square). The difference between two contacts was 0.36 eV off, which is worse than the 0.26 eV of predicting none, and had the right sign in only 7 of 18 pairs that differ by 0.2 eV or more. Three of the nitrides, including the worst miss, had an amorphous layer at the interface, which the calculation lacks, but it fails without them too. SiGe and interface energies are unchecked. So these values are this method's, and aren't known to be a real contact's.", "properties": {}}, "known_limit": "Where our DFT code holds a lanthanide's 4f shell in the core, it uses pslibrary's PAW files with an added f projector. That projector was set by agreement with VASP, so a repeat in VASP isn't wholly independent.", "notes": ["the 4f electrons of Er are held in the core, as for a trivalent atom", "every interface is clean and at 0 K; the search lets the outer 3 to 4 Å of each crystal mix, which for a reactive metal can take up most or all of the contact, as that may be only 11 Å thick", "the search is short and can miss the lowest arrangement, and the barriers have no image lowering or band bending", "the k-mesh is shifted to leave out the zone's centre, so states at a band's very edge aren't sampled; a negative barrier means that the Fermi level lies in the band, and its size is rough", "VASP supplied the band edges' small steps from the k-mesh to the true extrema, and the spin–orbit shift", "the learned potential was given Y in place of Er"], "electron_barrier_eV": 0.55, "hole_barrier_eV": 0.57, "hse06_band_gap_eV": 1.12, "interface_energy_J_per_m2": 0.75, "interface_energy_with_no_reservoir_J_per_m2": 0.91, "values_are": "means over the cells", "cells_without_a_result": 0, "barrier_standard_error_eV": 0.1, "barrier_standard_error_is": "from the 0.14 eV by which such a contact's cells usually scatter", "chemical_potentials_against_the_elements_eV": {"Si": 0.0, "Er": -1.09, "Ga": -0.36}, "cells": [{"contact_face": "(111)", "contact_strains_percent": [-1.1, -1.1], "area_angstrom2": 89.7, "formula": "Er19Ga53Si113", "electron_barrier_eV": 0.58, "hole_barrier_eV": 0.54, "interface_energy_J_per_m2": 0.76, "rough_electron_barriers_at_the_semiconductors_upper_and_lower_faces_from_the_field_in_its_middle_eV": [0.5, 0.65], "k_mesh": [4, 4, 1], "largest_force_eV_per_angstrom": 0.075, "relaxation_settled": true, "thickest_mixed_layer_angstrom": 0.2, "contact_atoms": 72, "contact_atoms_over_3.6_angstrom_from_the_semiconductors": 50, "structure_from_the_learned_potential": {"lattice_angstrom": [[-1.923, 9.993, 0.0], [-7.693, -6.662, 0.0], [3.114, 0.402, 40.867]], "species": ["Ga", "Ga", "Ga", "Ga", "Ga", "Ga", "Ga", "Ga", "Ga", "Er", "Er", "Er", "Ga", "Ga", "Ga", "Ga", "Er", "Er", "Er", "Ga", "Ga", "Si", "Ga", "Ga", "Ga", "Si", "Si", "Si", "Si", "Si", "Si", "Si", "Si", "Si", "Si", "Si", "Si", "Si", "Si", "Si", "Si", "Si", "Si", "Si", "Si", "Si", "Si", "Si", "Si", "Si", "Si", "Si", "Si", "Si", "Si", "Si", "Si", "Si", "Si", "Si", "Si", "Si", "Si", "Si", "Si", "Si", "Si", "Si", "Si", "Si", "Si", "Si", "Si", "Si", "Si", "Si", "Si", "Si", "Si", "Si", "Si", "Si", "Si", "Si", "Si", "Si", "Si", "Si", "Si", "Si", "Si", "Si", "Si", "Si", "Si", "Si", "Si", "Si", "Si", "Si", "Si", "Si", "Si", "Si", "Si", "Si", "Si", "Si", "Si", "Si", "Si", "Si", "Si", "Si", "Si", "Si", "Si", "Si", "Si", "Si", "Si", "Si", "Si", "Si", "Si", "Si", "Si", "Si", "Si", "Si", "Si", "Si", "Si", "Si", "Si", "Si", "Si", "Er", "Er", "Ga", "Ga", "Ga", "Ga", "Ga", "Ga", "Er", "Er", "Ga", "Ga", "Ga", "Ga", "Ga", "Er", "Er", "Er", "Ga", "Ga", "Ga", "Ga", "Ga", "Ga", "Ga", "Ga", "Ga", "Ga", "Ga", "Ga", "Er", "Er", "Er", "Ga", "Ga", "Ga", "Ga", "Ga", "Ga", "Ga", "Ga", "Ga", "Er", "Er", "Er", "Ga", "Ga", "Ga"], "cartesian_positions_angstrom": [[-3.108, 2.095, -16.958], [-0.727, -0.638, -16.957], [-4.362, -1.379, -16.993], [-5.0, -3.918, -16.734], [-2.123, 4.584, -16.816], [-7.031, -1.602, -16.832], [-8.735, 0.592, -16.784], [-7.762, 3.325, -16.65], [-4.969, 4.033, -16.631], [-7.915, -4.473, -16.671], [-5.801, 1.146, -16.629], [-4.037, 6.828, -16.434], [-2.817, 0.024, -15.365], [-7.698, 4.954, -14.506], [-8.324, -2.191, -14.576], [-7.485, 0.2, -14.275], [-5.404, -2.148, -14.292], [-3.271, 3.188, -14.233], [-9.403, 2.512, -14.147], [-6.354, 2.841, -13.946], [-5.276, 5.458, -13.775], [-7.948, -4.403, -13.679], [-2.344, 6.179, -13.732], [-2.489, -1.936, -13.639], [-4.764, 0.658, -13.517], [-7.634, 2.216, -11.574], [-5.702, -0.999, -11.49], [-3.89, 2.146, -11.437], [-7.696, -4.406, -11.368], [-1.923, -1.155, -11.39], [-5.702, 5.552, -11.372], [-1.968, 5.582, -11.383], [-9.569, 3.319, -10.688], [-5.723, -3.276, -10.689], [-7.682, 0.015, -10.666], [-1.963, 3.331, -10.64], [-5.771, 3.321, -10.606], [-3.8, -0.011, -10.515], [-3.835, 6.664, -10.48], [-9.598, 3.32, -8.294], [-5.765, -3.308, -8.297], [-7.678, 0.006, -8.288], [-1.935, 3.333, -8.266], [-5.776, 3.324, -8.248], [-3.825, -0.0, -8.185], [-3.84, 6.661, -8.163], [-7.693, -2.213, -7.485], [-7.692, 4.455, -7.484], [-1.895, 1.114, -7.466], [-1.898, 7.775, -7.459], [-5.768, 1.109, -7.455], [-3.852, 4.426, -7.45], [-3.852, -2.224, -7.442], [-7.693, -2.221, -5.104], [-1.923, 7.773, -5.104], [-5.77, 1.11, -5.104], [-7.693, 4.442, -5.104], [-1.923, 1.11, -5.104], [-3.846, 4.442, -5.104], [-3.846, -2.221, -5.104], [-5.77, -1.11, -4.318], [-7.693, 2.221, -4.318], [-3.846, 2.221, -4.318], [-5.77, 5.552, -4.318], [-7.693, -4.442, -4.318], [-1.923, 5.552, -4.318], [-1.923, -1.11, -4.318], [-5.77, -1.11, -1.963], [-7.693, 2.221, -1.963], [-3.846, 2.221, -1.963], [-5.77, 5.552, -1.963], [-7.693, -4.442, -1.963], [-1.923, 5.552, -1.963], [-1.923, -1.11, -1.963], [-3.846, 0.0, -1.178], [-5.77, 3.331, -1.178], [-1.923, 3.331, -1.178], [-3.846, 6.662, -1.178], [-5.77, -3.331, -1.178], [-7.693, 0.0, -1.178], [-1.923, 9.993, -1.178], [-3.846, 0.0, 1.178], [-5.77, 3.331, 1.178], [-1.923, 3.331, 1.178], [-3.846, 6.662, 1.178], [-5.77, -3.331, 1.178], [-7.693, 0.0, 1.178], [-1.923, 9.993, 1.178], [-1.923, 1.11, 1.963], [-3.846, 4.442, 1.963], [-7.693, -2.221, 1.963], [-1.923, 7.773, 1.963], [-3.846, -2.221, 1.963], [-5.77, 1.11, 1.963], [-7.693, 4.442, 1.963], [-1.923, 1.11, 4.318], [-3.846, 4.442, 4.318], [-7.693, -2.221, 4.318], [-1.923, 7.773, 4.318], [-3.846, -2.221, 4.318], [-5.77, 1.11, 4.318], [-7.693, 4.442, 4.318], [-7.693, -4.442, 5.104], [-1.923, 5.552, 5.104], [-5.77, -1.11, 5.104], [-7.693, 2.221, 5.104], [-1.923, -1.11, 5.104], [-3.846, 2.221, 5.104], [-5.77, 5.552, 5.104], [-1.931, 5.564, 7.454], [-7.701, 2.218, 7.455], [-5.803, 5.547, 7.467], [-1.925, -1.106, 7.459], [-7.695, -4.443, 7.465], [-3.845, 2.208, 7.47], [-5.773, -1.122, 7.474], [-3.876, 6.664, 8.2], [-1.919, 3.346, 8.215], [-5.78, 3.315, 8.226], [-7.688, 0.006, 8.246], [-3.849, -0.022, 8.265], [-9.612, 3.331, 8.253], [-5.797, -3.335, 8.311], [-3.903, 6.61, 10.533], [-1.96, 3.378, 10.554], [-5.719, 3.311, 10.577], [-7.667, 0.009, 10.621], [-3.771, -0.058, 10.639], [-9.589, 3.339, 10.626], [-5.791, -3.302, 10.727], [-1.998, 7.723, 11.308], [-1.896, 1.175, 11.364], [-5.658, 1.083, 11.424], [-7.618, 4.424, 11.433], [-3.858, 4.442, 11.445], [-7.778, -2.179, 11.529], [-3.816, -2.263, 11.54], [-7.736, 2.045, 13.23], [-7.188, -4.378, 13.708], [-2.56, 7.227, 13.715], [-2.343, 1.484, 13.71], [-4.801, 2.153, 13.754], [-7.998, -1.011, 13.778], [-5.099, 6.83, 13.833], [-6.105, 4.437, 14.08], [-5.127, -0.746, 14.185], [-3.014, 4.438, 14.216], [-0.678, -0.362, 14.556], [-7.276, -2.316, 15.913], [-2.883, -1.552, 15.998], [-5.92, 1.578, 16.023], [-7.843, 3.424, 16.019], [-8.496, 0.34, 16.595], [-4.754, -3.795, 16.642], [-2.937, 1.331, 16.602], [-4.745, 3.844, 16.66], [-7.64, -4.724, 16.797], [-3.647, 6.271, 16.786], [-1.996, 4.165, 16.92], [-5.388, -0.748, 17.716], [-2.58, 9.381, 17.086], [-4.946, -2.928, 19.499], [-9.0, 2.108, 19.245], [-3.056, 3.215, 19.153], [-5.015, 5.233, 19.033], [-7.485, 0.034, 19.419], [-1.138, 1.044, 19.223], [-7.82, -2.802, 19.176], [-2.337, -1.819, 19.15], [-6.017, 2.485, 19.049], [-6.071, -5.307, 19.02], [-2.293, 5.943, 19.109], [-3.753, 0.73, 19.407], [-8.317, -1.168, 21.78], [-2.506, -0.073, 21.655], [-6.344, 4.307, 21.558], [-6.348, -3.461, 21.694], [-2.468, 7.625, 21.583], [-4.421, 2.086, 21.742], [-3.484, 4.856, 21.649], [-5.394, -0.688, 21.431], [-7.305, -6.237, 21.778], [-1.504, 2.722, 21.658], [-3.395, -2.84, 21.806], [-7.274, 1.546, 21.717]]}, "structure_relaxed_in_r2scan": {"lattice_angstrom": [[-1.923, 9.993, 0.0], [-7.693, -6.662, 0.0], [3.143, 0.35, 40.823]], "species": ["Ga", "Ga", "Ga", "Ga", "Ga", "Ga", "Ga", "Ga", "Ga", "Er", "Er", "Er", "Ga", "Ga", "Ga", "Ga", "Er", "Er", "Er", "Ga", "Ga", "Si", "Ga", "Ga", "Ga", "Si", "Si", "Si", "Si", "Si", "Si", "Si", "Si", "Si", "Si", "Si", "Si", "Si", "Si", "Si", "Si", "Si", "Si", "Si", "Si", "Si", "Si", "Si", "Si", "Si", "Si", "Si", "Si", "Si", "Si", "Si", "Si", "Si", "Si", "Si", "Si", "Si", "Si", "Si", "Si", "Si", "Si", "Si", "Si", "Si", "Si", "Si", "Si", "Si", "Si", "Si", "Si", "Si", "Si", "Si", "Si", "Si", "Si", "Si", "Si", "Si", "Si", "Si", "Si", "Si", "Si", "Si", "Si", "Si", "Si", "Si", "Si", "Si", "Si", "Si", "Si", "Si", "Si", "Si", "Si", "Si", "Si", "Si", "Si", "Si", "Si", "Si", "Si", "Si", "Si", "Si", "Si", "Si", "Si", "Si", "Si", "Si", "Si", "Si", "Si", "Si", "Si", "Si", "Si", "Si", "Si", "Si", "Si", "Si", "Si", "Si", "Si", "Er", "Er", "Ga", "Ga", "Ga", "Ga", "Ga", "Ga", "Er", "Er", "Ga", "Ga", "Ga", "Ga", "Ga", "Er", "Er", "Er", "Ga", "Ga", "Ga", "Ga", "Ga", "Ga", "Ga", "Ga", "Ga", "Ga", "Ga", "Ga", "Er", "Er", "Er", "Ga", "Ga", "Ga", "Ga", "Ga", "Ga", "Ga", "Ga", "Ga", "Er", "Er", "Er", "Ga", "Ga", "Ga"], "cartesian_positions_angstrom": [[-3.112, 2.014, -16.951], [-0.876, -0.578, -16.906], [-4.302, -1.276, -16.958], [-5.049, -3.807, -16.776], [-2.184, 4.516, -16.718], [-6.971, -1.604, -16.74], [-8.811, 0.68, -16.696], [-7.854, 3.337, -16.724], [-5.002, 3.975, -16.649], [-7.916, -4.413, -16.647], [-5.873, 1.15, -16.573], [-4.063, 6.786, -16.451], [-2.873, 0.062, -15.255], [-7.725, 4.963, -14.537], [-8.341, -2.241, -14.49], [-7.518, 0.192, -14.261], [-5.418, -2.127, -14.285], [-3.337, 3.143, -14.242], [-9.412, 2.516, -14.163], [-6.398, 2.835, -13.94], [-5.277, 5.448, -13.784], [-8.023, -4.477, -13.662], [-2.376, 6.188, -13.775], [-2.503, -1.972, -13.639], [-4.81, 0.645, -13.462], [-7.639, 2.228, -11.574], [-5.711, -1.033, -11.48], [-3.852, 2.154, -11.436], [-7.684, -4.413, -11.359], [-1.92, -1.151, -11.395], [-5.7, 5.552, -11.366], [-1.952, 5.583, -11.404], [-9.568, 3.316, -10.677], [-5.717, -3.294, -10.665], [-7.672, 0.022, -10.678], [-1.938, 3.338, -10.631], [-5.754, 3.312, -10.618], [-3.807, -0.016, -10.525], [-3.822, 6.664, -10.49], [-9.597, 3.313, -8.284], [-5.762, -3.316, -8.279], [-7.674, 0.003, -8.294], [-1.926, 3.337, -8.258], [-5.772, 3.321, -8.256], [-3.821, -0.002, -8.193], [-3.832, 6.658, -8.167], [-7.687, -2.213, -7.48], [-7.689, 4.448, -7.481], [-1.89, 1.113, -7.468], [-1.891, 7.769, -7.458], [-5.764, 1.107, -7.46], [-3.848, 4.425, -7.451], [-3.846, -2.226, -7.443], [-7.693, -2.221, -5.104], [-1.923, 7.773, -5.104], [-5.77, 1.11, -5.104], [-7.693, 4.442, -5.104], [-1.923, 1.11, -5.104], [-3.846, 4.442, -5.104], [-3.846, -2.221, -5.104], [-5.77, -1.11, -4.318], [-7.693, 2.221, -4.318], [-3.846, 2.221, -4.318], [-5.77, 5.552, -4.318], [-7.693, -4.442, -4.318], [-1.923, 5.552, -4.318], [-1.923, -1.11, -4.318], [-5.77, -1.11, -1.963], [-7.693, 2.221, -1.963], [-3.846, 2.221, -1.963], [-5.77, 5.552, -1.963], [-7.693, -4.442, -1.963], [-1.923, 5.552, -1.963], [-1.923, -1.11, -1.963], [-3.846, 0.0, -1.178], [-5.77, 3.331, -1.178], [-1.923, 3.331, -1.178], [-3.846, 6.662, -1.178], [-5.77, -3.331, -1.178], [-7.693, 0.0, -1.178], [-1.923, 9.993, -1.178], [-3.846, 0.0, 1.178], [-5.77, 3.331, 1.178], [-1.923, 3.331, 1.178], [-3.846, 6.662, 1.178], [-5.77, -3.331, 1.178], [-7.693, 0.0, 1.178], [-1.923, 9.993, 1.178], [-1.923, 1.11, 1.963], [-3.846, 4.442, 1.963], [-7.693, -2.221, 1.963], [-1.923, 7.773, 1.963], [-3.846, -2.221, 1.963], [-5.77, 1.11, 1.963], [-7.693, 4.442, 1.963], [-1.923, 1.11, 4.318], [-3.846, 4.442, 4.318], [-7.693, -2.221, 4.318], [-1.923, 7.773, 4.318], [-3.846, -2.221, 4.318], [-5.77, 1.11, 4.318], [-7.693, 4.442, 4.318], [-7.693, -4.442, 5.104], [-1.923, 5.552, 5.104], [-5.77, -1.11, 5.104], [-7.693, 2.221, 5.104], [-1.923, -1.11, 5.104], [-3.846, 2.221, 5.104], [-5.77, 5.552, 5.104], [-1.926, 5.556, 7.452], [-7.692, 2.223, 7.462], [-5.79, 5.552, 7.471], [-1.922, -1.106, 7.464], [-7.686, -4.448, 7.464], [-3.848, 2.21, 7.467], [-5.773, -1.126, 7.469], [-3.859, 6.665, 8.215], [-1.914, 3.332, 8.204], [-5.771, 3.326, 8.249], [-7.686, 0.003, 8.238], [-3.853, -0.02, 8.261], [-9.607, 3.327, 8.269], [-5.788, -3.335, 8.306], [-3.881, 6.592, 10.55], [-1.946, 3.352, 10.535], [-5.681, 3.339, 10.603], [-7.663, -0.005, 10.605], [-3.781, -0.055, 10.636], [-9.586, 3.339, 10.653], [-5.768, -3.3, 10.712], [-1.976, 7.716, 11.329], [-1.906, 1.158, 11.386], [-5.675, 1.096, 11.435], [-7.609, 4.438, 11.465], [-3.792, 4.436, 11.502], [-7.771, -2.201, 11.494], [-3.802, -2.265, 11.536], [-7.754, 2.071, 13.221], [-7.24, -4.367, 13.711], [-2.491, 7.198, 13.769], [-2.388, 1.517, 13.74], [-4.821, 2.208, 13.722], [-7.99, -1.056, 13.742], [-5.087, 6.845, 13.847], [-6.163, 4.495, 14.053], [-5.07, -0.687, 14.08], [-3.095, 4.459, 14.304], [-0.67, -0.356, 14.536], [-7.205, -2.23, 15.863], [-2.849, -1.502, 15.937], [-5.988, 1.61, 15.933], [-7.878, 3.505, 15.92], [-8.57, 0.403, 16.611], [-4.74, -3.78, 16.67], [-2.918, 1.381, 16.656], [-4.733, 3.807, 16.738], [-7.594, -4.624, 16.835], [-3.679, 6.258, 16.83], [-1.944, 4.199, 16.949], [-5.405, -0.665, 17.088], [-2.562, 9.464, 17.104], [-5.046, -2.354, 19.284], [-8.891, 1.982, 19.242], [-3.152, 3.112, 19.192], [-5.096, 5.359, 19.106], [-7.1, -0.133, 19.271], [-1.308, 0.983, 19.268], [-7.927, -2.918, 19.264], [-2.205, -1.851, 19.193], [-6.039, 2.59, 19.133], [-6.035, -5.163, 19.084], [-2.151, 5.945, 19.159], [-4.122, 0.396, 19.275], [-8.292, -1.228, 21.769], [-2.531, -0.124, 21.664], [-6.317, 4.288, 21.625], [-6.274, -3.503, 21.625], [-2.428, 7.584, 21.635], [-4.398, 2.054, 21.689], [-3.463, 4.85, 21.615], [-5.418, -0.694, 21.688], [-7.297, -6.256, 21.639], [-1.566, 2.666, 21.72], [-3.415, -2.87, 21.744], [-7.28, 1.533, 21.706]]}}, {"contact_face": "(111)", "contact_strains_percent": [-1.1, -1.1], "area_angstrom2": 89.7, "formula": "Er19Ga51Si114", "electron_barrier_eV": 0.52, "hole_barrier_eV": 0.6, "interface_energy_J_per_m2": 0.74, "rough_electron_barriers_at_the_semiconductors_upper_and_lower_faces_from_the_field_in_its_middle_eV": [0.58, 0.46], "k_mesh": [4, 4, 1], "largest_force_eV_per_angstrom": 0.033, "relaxation_settled": true, "thickest_mixed_layer_angstrom": 0.6, "contact_atoms": 70, "contact_atoms_over_3.6_angstrom_from_the_semiconductors": 44, "structure_from_the_learned_potential": {"lattice_angstrom": [[-1.923, 9.993, 0.0], [-7.693, -6.662, 0.0], [3.284, 3.963, 40.64]], "species": ["Ga", "Ga", "Ga", "Ga", "Ga", "Ga", "Ga", "Ga", "Er", "Ga", "Er", "Er", "Ga", "Ga", "Ga", "Er", "Er", "Er", "Ga", "Ga", "Ga", "Si", "Ga", "Ga", "Er", "Si", "Si", "Si", "Si", "Si", "Si", "Si", "Si", "Si", "Si", "Si", "Si", "Si", "Si", "Si", "Si", "Si", "Si", "Si", "Si", "Si", "Si", "Si", "Si", "Si", "Si", "Si", "Si", "Si", "Si", "Si", "Si", "Si", "Si", "Si", "Si", "Si", "Si", "Si", "Si", "Si", "Si", "Si", "Si", "Si", "Si", "Si", "Si", "Si", "Si", "Si", "Si", "Si", "Si", "Si", "Si", "Si", "Si", "Si", "Si", "Si", "Si", "Si", "Si", "Si", "Si", "Si", "Si", "Si", "Si", "Si", "Si", "Si", "Si", "Si", "Si", "Si", "Si", "Si", "Si", "Si", "Si", "Si", "Si", "Si", "Si", "Si", "Si", "Si", "Si", "Si", "Si", "Si", "Si", "Si", "Si", "Si", "Si", "Si", "Si", "Si", "Si", "Si", "Si", "Si", "Si", "Si", "Si", "Si", "Si", "Si", "Si", "Ga", "Ga", "Ga", "Si", "Ga", "Er", "Er", "Er", "Ga", "Ga", "Ga", "Er", "Er", "Er", "Ga", "Ga", "Ga", "Ga", "Ga", "Ga", "Ga", "Ga", "Ga", "Ga", "Ga", "Ga", "Ga", "Ga", "Ga", "Er", "Er", "Er", "Ga", "Ga", "Ga", "Ga", "Ga", "Ga", "Ga", "Ga", "Ga", "Er", "Er", "Er", "Ga", "Ga", "Ga"], "cartesian_positions_angstrom": [[-7.42, 1.591, -17.113], [-0.96, 4.665, -17.111], [-3.363, 7.54, -16.987], [-3.97, -3.125, -16.837], [-2.994, -0.33, -16.796], [-4.829, 1.94, -16.78], [-6.801, -3.839, -16.699], [-6.739, 4.133, -16.687], [-5.939, -0.894, -16.71], [-1.999, 2.253, -16.295], [-0.045, 0.04, -16.602], [-3.826, 4.708, -16.511], [-8.935, 0.158, -15.568], [-4.129, 0.517, -14.625], [-5.348, -3.091, -14.601], [-2.723, -2.028, -14.276], [-6.594, 2.169, -14.323], [-8.26, -2.697, -14.206], [-6.467, -5.324, -14.111], [-3.656, 3.048, -13.919], [-5.638, 5.034, -13.812], [-5.865, -0.91, -13.715], [-2.813, 5.808, -13.719], [-1.794, 8.645, -13.656], [-1.741, 1.001, -13.053], [-7.786, 2.147, -11.528], [-7.568, -4.373, -11.464], [-1.893, 5.512, -11.45], [-5.753, -1.064, -11.393], [-3.851, 2.305, -11.437], [-1.906, -1.222, -11.387], [-5.72, 5.527, -11.42], [-3.808, 0.033, -10.633], [-5.839, 3.305, -10.65], [-7.702, -0.009, -10.603], [-1.88, 3.314, -10.596], [-5.681, -3.295, -10.61], [-1.913, 10.01, -10.617], [-3.804, 6.583, -10.554], [-3.833, 0.027, -8.26], [-5.788, 3.311, -8.274], [-7.699, -0.001, -8.247], [-1.909, 3.328, -8.234], [-5.749, -3.319, -8.248], [-0.003, 0.022, -8.247], [-3.835, 6.655, -8.211], [-3.856, 4.424, -7.471], [-5.772, 1.106, -7.464], [-7.686, 4.45, -7.468], [-3.833, -2.202, -7.465], [-1.919, 1.119, -7.454], [-1.917, 7.784, -7.46], [-7.682, -2.219, -7.461], [-7.693, -2.221, -5.104], [-1.923, 7.773, -5.104], [-5.77, 1.11, -5.104], [-7.693, 4.442, -5.104], [-1.923, 1.11, -5.104], [-3.846, 4.442, -5.104], [-3.846, -2.221, -5.104], [-5.77, -1.11, -4.318], [-7.693, 2.221, -4.318], [-3.846, 2.221, -4.318], [-5.77, 5.552, -4.318], [-7.693, -4.442, -4.318], [-1.923, 5.552, -4.318], [-1.923, -1.11, -4.318], [-5.77, -1.11, -1.963], [-7.693, 2.221, -1.963], [-3.846, 2.221, -1.963], [-5.77, 5.552, -1.963], [-7.693, -4.442, -1.963], [-1.923, 5.552, -1.963], [-1.923, -1.11, -1.963], [-3.846, 0.0, -1.178], [-5.77, 3.331, -1.178], [-1.923, 3.331, -1.178], [-3.846, 6.662, -1.178], [-5.77, -3.331, -1.178], [-7.693, 0.0, -1.178], [-1.923, 9.993, -1.178], [-3.846, 0.0, 1.178], [-5.77, 3.331, 1.178], [-1.923, 3.331, 1.178], [-3.846, 6.662, 1.178], [-5.77, -3.331, 1.178], [-7.693, 0.0, 1.178], [-1.923, 9.993, 1.178], [-1.923, 1.11, 1.963], [-3.846, 4.442, 1.963], [-7.693, -2.221, 1.963], [-1.923, 7.773, 1.963], [-3.846, -2.221, 1.963], [-5.77, 1.11, 1.963], [-7.693, 4.442, 1.963], [-1.923, 1.11, 4.318], [-3.846, 4.442, 4.318], [-7.693, -2.221, 4.318], [-1.923, 7.773, 4.318], [-3.846, -2.221, 4.318], [-5.77, 1.11, 4.318], [-7.693, 4.442, 4.318], [-7.693, -4.442, 5.104], [-1.923, 5.552, 5.104], [-5.77, -1.11, 5.104], [-7.693, 2.221, 5.104], [-1.923, -1.11, 5.104], [-3.846, 2.221, 5.104], [-5.77, 5.552, 5.104], [-7.705, -4.461, 7.448], [-3.872, 2.228, 7.446], [-5.774, 5.538, 7.461], [-1.916, 5.572, 7.463], [-1.938, -1.099, 7.466], [-5.768, -1.113, 7.473], [-7.689, 2.208, 7.482], [-1.943, 3.334, 8.175], [-5.781, -3.355, 8.214], [-3.858, 6.667, 8.23], [-9.617, 3.315, 8.255], [-3.857, 0.032, 8.26], [-5.775, 3.327, 8.298], [-7.677, -0.008, 8.306], [-1.968, 3.35, 10.5], [-5.799, -3.361, 10.553], [-3.881, 6.666, 10.576], [-1.939, 9.978, 10.622], [-3.862, 0.088, 10.626], [-7.683, -0.019, 10.704], [-5.78, 3.291, 10.702], [-3.897, -2.172, 11.275], [-1.887, 1.198, 11.406], [-1.965, 7.737, 11.428], [-7.738, -2.329, 11.382], [-3.821, 4.472, 11.431], [-7.717, 4.428, 11.464], [-5.771, 1.099, 11.652], [-4.59, -1.815, 13.534], [-0.932, 2.559, 13.688], [-2.881, 4.846, 13.771], [-2.122, 7.383, 13.775], [-8.69, 3.824, 13.804], [-5.732, 3.89, 13.838], [-2.034, -0.233, 13.995], [-7.6, -1.163, 14.021], [-6.07, -3.724, 14.171], [-4.512, 6.836, 14.317], [-5.107, 0.789, 14.271], [-8.355, 1.929, 16.167], [-2.575, 3.044, 16.259], [-4.484, -2.499, 16.497], [-7.41, 4.708, 16.32], [-0.655, 0.836, 16.436], [-4.508, 5.21, 16.413], [-7.389, -2.94, 16.492], [-1.571, 5.796, 16.535], [-5.489, 2.576, 16.567], [-3.554, 8.183, 16.574], [-6.395, -0.223, 16.558], [-3.515, 0.296, 16.59], [-7.081, 3.023, 18.935], [-3.203, -1.394, 18.926], [-1.301, 4.147, 18.864], [-2.171, 9.149, 18.863], [-6.13, -1.928, 18.887], [-4.157, 3.6, 18.927], [-3.201, 6.387, 18.95], [-7.047, -4.709, 18.926], [-5.117, 0.82, 19.027], [-8.014, 0.291, 18.83], [-6.076, 5.769, 18.938], [-2.216, 1.379, 18.822], [-1.859, 7.551, 21.458], [-5.733, -3.571, 21.396], [-3.727, 2.018, 21.324], [-4.861, 6.972, 21.39], [-0.944, 2.505, 21.481], [-6.854, 1.434, 21.368], [-5.765, 4.154, 21.473], [-1.917, -0.285, 21.341], [-7.658, -1.365, 21.373], [-2.822, 4.703, 21.371], [-8.664, 3.594, 21.409], [-4.802, -0.802, 21.581]]}, "structure_relaxed_in_r2scan": {"lattice_angstrom": [[-1.923, 9.993, 0.0], [-7.693, -6.662, 0.0], [3.258, 4.011, 40.446]], "species": ["Ga", "Ga", "Ga", "Ga", "Ga", "Ga", "Ga", "Ga", "Er", "Ga", "Er", "Er", "Ga", "Ga", "Ga", "Er", "Er", "Er", "Ga", "Ga", "Ga", "Si", "Ga", "Ga", "Er", "Si", "Si", "Si", "Si", "Si", "Si", "Si", "Si", "Si", "Si", "Si", "Si", "Si", "Si", "Si", "Si", "Si", "Si", "Si", "Si", "Si", "Si", "Si", "Si", "Si", "Si", "Si", "Si", "Si", "Si", "Si", "Si", "Si", "Si", "Si", "Si", "Si", "Si", "Si", "Si", "Si", "Si", "Si", "Si", "Si", "Si", "Si", "Si", "Si", "Si", "Si", "Si", "Si", "Si", "Si", "Si", "Si", "Si", "Si", "Si", "Si", "Si", "Si", "Si", "Si", "Si", "Si", "Si", "Si", "Si", "Si", "Si", "Si", "Si", "Si", "Si", "Si", "Si", "Si", "Si", "Si", "Si", "Si", "Si", "Si", "Si", "Si", "Si", "Si", "Si", "Si", "Si", "Si", "Si", "Si", "Si", "Si", "Si", "Si", "Si", "Si", "Si", "Si", "Si", "Si", "Si", "Si", "Si", "Si", "Si", "Si", "Si", "Ga", "Ga", "Ga", "Si", "Ga", "Er", "Er", "Er", "Ga", "Ga", "Ga", "Er", "Er", "Er", "Ga", "Ga", "Ga", "Ga", "Ga", "Ga", "Ga", "Ga", "Ga", "Ga", "Ga", "Ga", "Ga", "Ga", "Ga", "Er", "Er", "Er", "Ga", "Ga", "Ga", "Ga", "Ga", "Ga", "Ga", "Ga", "Ga", "Er", "Er", "Er", "Ga", "Ga", "Ga"], "cartesian_positions_angstrom": [[-7.422, 1.548, -17.071], [-0.946, 4.618, -17.07], [-3.283, 7.52, -16.873], [-3.934, -3.119, -16.778], [-2.969, -0.385, -16.734], [-4.825, 1.933, -16.74], [-6.751, -3.839, -16.689], [-6.72, 4.085, -16.66], [-5.904, -0.915, -16.677], [-2.019, 2.253, -16.263], [-0.037, 0.068, -16.535], [-3.833, 4.699, -16.508], [-8.834, 0.063, -15.584], [-4.172, 0.501, -14.557], [-5.37, -3.072, -14.551], [-2.762, -2.021, -14.249], [-6.622, 2.162, -14.354], [-8.265, -2.757, -14.235], [-6.435, -5.347, -14.125], [-3.647, 3.07, -13.902], [-5.645, 5.006, -13.834], [-5.956, -0.898, -13.678], [-2.782, 5.842, -13.723], [-1.847, 8.523, -13.713], [-1.763, 0.975, -13.047], [-7.77, 2.169, -11.574], [-7.606, -4.368, -11.485], [-1.871, 5.501, -11.446], [-5.766, -1.062, -11.361], [-3.828, 2.306, -11.418], [-1.943, -1.21, -11.395], [-5.722, 5.543, -11.432], [-3.819, 0.036, -10.617], [-5.833, 3.315, -10.662], [-7.707, 0.019, -10.598], [-1.876, 3.318, -10.564], [-5.701, -3.305, -10.624], [-1.914, 10.005, -10.645], [-3.797, 6.586, -10.565], [-3.844, 0.034, -8.251], [-5.784, 3.314, -8.28], [-7.705, 0.008, -8.245], [-1.912, 3.338, -8.214], [-5.759, -3.325, -8.259], [-0.007, 0.018, -8.273], [-3.839, 6.661, -8.22], [-3.858, 4.433, -7.466], [-5.779, 1.112, -7.459], [-7.69, 4.444, -7.474], [-3.841, -2.203, -7.472], [-1.919, 1.119, -7.454], [-1.922, 7.788, -7.459], [-7.68, -2.211, -7.459], [-7.693, -2.221, -5.104], [-1.923, 7.773, -5.104], [-5.77, 1.11, -5.104], [-7.693, 4.442, -5.104], [-1.923, 1.11, -5.104], [-3.846, 4.442, -5.104], [-3.846, -2.221, -5.104], [-5.77, -1.11, -4.318], [-7.693, 2.221, -4.318], [-3.846, 2.221, -4.318], [-5.77, 5.552, -4.318], [-7.693, -4.442, -4.318], [-1.923, 5.552, -4.318], [-1.923, -1.11, -4.318], [-5.77, -1.11, -1.963], [-7.693, 2.221, -1.963], [-3.846, 2.221, -1.963], [-5.77, 5.552, -1.963], [-7.693, -4.442, -1.963], [-1.923, 5.552, -1.963], [-1.923, -1.11, -1.963], [-3.846, 0.0, -1.178], [-5.77, 3.331, -1.178], [-1.923, 3.331, -1.178], [-3.846, 6.662, -1.178], [-5.77, -3.331, -1.178], [-7.693, 0.0, -1.178], [-1.923, 9.993, -1.178], [-3.846, 0.0, 1.178], [-5.77, 3.331, 1.178], [-1.923, 3.331, 1.178], [-3.846, 6.662, 1.178], [-5.77, -3.331, 1.178], [-7.693, 0.0, 1.178], [-1.923, 9.993, 1.178], [-1.923, 1.11, 1.963], [-3.846, 4.442, 1.963], [-7.693, -2.221, 1.963], [-1.923, 7.773, 1.963], [-3.846, -2.221, 1.963], [-5.77, 1.11, 1.963], [-7.693, 4.442, 1.963], [-1.923, 1.11, 4.318], [-3.846, 4.442, 4.318], [-7.693, -2.221, 4.318], [-1.923, 7.773, 4.318], [-3.846, -2.221, 4.318], [-5.77, 1.11, 4.318], [-7.693, 4.442, 4.318], [-7.693, -4.442, 5.104], [-1.923, 5.552, 5.104], [-5.77, -1.11, 5.104], [-7.693, 2.221, 5.104], [-1.923, -1.11, 5.104], [-3.846, 2.221, 5.104], [-5.77, 5.552, 5.104], [-7.714, -4.463, 7.452], [-3.872, 2.229, 7.451], [-5.776, 5.544, 7.468], [-1.915, 5.564, 7.471], [-1.943, -1.104, 7.473], [-5.778, -1.119, 7.476], [-7.699, 2.212, 7.495], [-1.945, 3.329, 8.204], [-5.793, -3.361, 8.222], [-3.853, 6.661, 8.239], [-9.63, 3.318, 8.274], [-3.867, 0.027, 8.25], [-5.776, 3.334, 8.295], [-7.68, -0.008, 8.316], [-1.955, 3.325, 10.538], [-5.793, -3.366, 10.566], [-3.864, 6.663, 10.593], [-1.945, 9.996, 10.651], [-3.858, 0.07, 10.611], [-7.683, -0.016, 10.721], [-5.766, 3.314, 10.702], [-3.886, -2.189, 11.27], [-1.923, 1.172, 11.47], [-1.959, 7.753, 11.449], [-7.727, -2.33, 11.409], [-3.799, 4.469, 11.461], [-7.709, 4.428, 11.5], [-5.752, 1.109, 11.612], [-4.623, -1.726, 13.517], [-0.89, 2.511, 13.788], [-2.884, 4.846, 13.818], [-2.127, 7.368, 13.806], [-8.681, 3.792, 13.83], [-5.722, 3.859, 13.784], [-1.993, -0.23, 14.016], [-7.632, -1.184, 14.017], [-5.994, -3.71, 14.139], [-4.575, 6.86, 14.213], [-5.18, 0.742, 14.146], [-8.346, 1.918, 16.213], [-2.514, 3.068, 16.341], [-4.437, -2.511, 16.506], [-7.344, 4.681, 16.235], [-0.636, 0.858, 16.371], [-4.52, 5.156, 16.287], [-7.349, -2.944, 16.421], [-1.524, 5.787, 16.481], [-5.446, 2.483, 16.414], [-3.549, 8.243, 16.508], [-6.381, -0.271, 16.498], [-3.532, 0.315, 16.473], [-7.062, 3.029, 18.858], [-3.198, -1.374, 18.886], [-1.233, 4.18, 18.84], [-2.185, 9.162, 18.837], [-6.066, -1.92, 18.884], [-4.143, 3.61, 18.851], [-3.191, 6.393, 18.808], [-7.01, -4.7, 18.8], [-5.096, 0.843, 18.908], [-7.993, 0.283, 18.792], [-6.052, 5.785, 18.882], [-2.186, 1.344, 18.781], [-1.888, 7.544, 21.322], [-5.741, -3.557, 21.309], [-3.735, 2.01, 21.212], [-4.843, 6.989, 21.261], [-0.931, 2.536, 21.319], [-6.85, 1.441, 21.25], [-5.771, 4.162, 21.351], [-1.9, -0.266, 21.273], [-7.646, -1.327, 21.316], [-2.81, 4.734, 21.236], [-8.666, 3.621, 21.294], [-4.799, -0.782, 21.443]]}}], "notes_on_the_results": {"notes": ["the search could add or remove atoms at the chemical potentials given, as if from a reservoir, and the interface energy includes what that gained; had the two crystals been their only source, with pure elements left over, the same cells would give 0.91 J/m², or less if those elements reacted in turn"]}, "run_times": ["structure search with the learned potential PET-MAD, 2 runs (184 to 185 atoms): 844 to 1,100 s each on 16 vCPUs (AMD EPYC).", "r²SCAN relaxation in our DFT code, 2 runs (184 to 185 atoms): 407 to 439 s each on 16 vCPUs (AMD EPYC, Intel Xeon).", "r²SCAN single point in our DFT code (185 atoms): 417 s on 60 vCPUs (AMD EPYC).", "r²SCAN single point in our DFT code (184 atoms): 157 s on 60 vCPUs (AMD EPYC)."]}